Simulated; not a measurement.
{"formula": "InAl3As4", "space_group": "P-43m", "property": "a dopant's or impurity's charge states, levels and formation energy", "of": {"defect": "Ca on In's site"}, "series": ["Guests on In's site in InAl3As4 (P-43m)", "Ca on In's site in different crystals"], "results": {"r²SCAN": {"method": {"name": "r²SCAN supercell at one k-point, searched from several starting structures in PBEsol, corrected for its size, and set against HSE06's band edges, with the energies of the states that are stable or nearly so from a larger supercell of 96 atoms", "program": "VASP 6.6.1 for the supercells and the alignment of the band edges, and our DFT code for the host's permittivities, gap in HSE06 and competing phases, with our own scripts for the search, the relaxations and the size correction", "known_error": "As it's run here, 23 levels of single acceptors were 0.20 eV from measured ones on average, or 48% of their mean depth, and mostly too deep. It gave no value for 1 more, which may be the harder ones. The tests of the method as it's run here weren't blind: the calculation, and our rules for which values count, were refined after results on those cases had been seen, though nothing was fitted to them. With earlier builds and no larger supercell, a blind test missed our pass mark on 15 acceptors, whose depths were 0.20 eV from measured ones on average (75% of the mean depth), and mostly too large. Localised holes have come out as much as 0.8 eV too deep, which for Zn in Ga₂O₃ was 108% of the measured depth. Formation energies were checked only for 8 interstitial 3d metals in Si, and were 0.43 eV (16%) from measured ones on average, and mostly too low.", "formation_energies": "They are VASP's, all lowered by 0.03 eV, which is our DFT code's difference from it on single points at a charge of −1, each with its own elements. That is because VASP's PAW files here are lighter."}, "values": {"host_band_gap_in_HSE06_eV": 2.15, "stable_charges": [0, -1], "further_charges_may_be_stable": true, "transition_levels": [{"charges": "0/-1", "rests_on": "the carrier's orbital in the distorted cell without it, which avoids self-interaction", "above_valence_band_eV": 0.43, "below_conduction_band_eV": 1.72}], "formation_energy_with_fermi_level_at_valence_band_top_eV": {"+1": 2.79, "0": 2.28, "-1": 2.71}, "formation_energy_with_fermi_level_in_mid_gap_eV": 1.63, "growth_for_these_energies": {"favours_the_defect": "most", "chemical_potentials_from_elements_at_0_K_eV": {"Ca": -2.56, "In": -0.74}, "in_equilibrium_with": ["the phases into which the crystal would decompose, in its place", "solid InAs from the Materials Project", "solid AlAs from the Materials Project", "solid CaAs₃ from the Materials Project", "solid Ca₃Al₂As₄ from the Materials Project"]}, "unpaired_electrons": {"0": 1, "-1": 0}}, "bader_charges": {"method": "Bader's partition of r²SCAN's density in our DFT code, on VASP's structures and spins, in units of e. They are usually much smaller than formal charges.", "by_the_cell's_charge": {"−1": {"guest": 1.41, "atom_that_it_replaces": 0.83, "nearest_neighbours": [{"element": "As", "count": 4, "mean_charge": -2.08, "in_the_perfect_crystal": -1.78}]}}}, "second_code": {"method": "Our DFT code repeated the stable states in r²SCAN as single points on VASP's structures and spins, with its own PAW files and its own energies of the elements. It then searched each for a lower electronic state, with the spin free and the atoms held. The structures, the band edges, any change in a larger supercell and any hydrogen-like estimate are taken from the first calculation, so those aren't checked. For a localised carrier only the closed shell at its structure was repeated, since its energy is taken from that.", "levels_above_valence_band": {"(0/−1)": {"VASP_eV": 0.43, "dft_eV": 0.42, "difference_as_percent_of_the_gap": -0.5}}, "formation_energy_from_the_elements_in_mid_gap": {"VASP_eV": -0.15, "dft_eV": -0.19, "difference_as_percent": -21.4}, "search_by_charge": {"−1": "It found no state more than 0.05 eV lower."}}}, "HSE06": {"method": {"name": "HSE06 supercell at one k-point, with the atoms relaxed from where r²SCAN left them after a search in PBEsol, and corrected for its size, with r²SCAN's changes of energy in a larger supercell of 96 atoms", "program": "Our DFT code, after the semilocal runs in VASP 6.6.1, with our own scripts for the search, the relaxations and the size correction", "known_error": "As it's run here, 22 levels of single acceptors were 0.12 eV from measured ones on average, or 29% of their mean depth. It gave no value for 2 more, which may be the harder ones. The tests of the method as it's run here weren't blind: the calculation, and our rules for which values count, were refined after results on those cases had been seen, though nothing was fitted to them. It usually binds a localised hole less deeply than the study in r²SCAN does."}, "values": {"host_band_gap_eV": 2.15, "stable_charges": [0, -1], "further_charges_may_be_stable": true, "transition_levels": [{"charges": "0/-1", "above_valence_band_eV": 0.26, "below_conduction_band_eV": 1.89}]}}, "DD-RSH-CAM": {"method": {"name": "DD-RSH-CAM supercell at one k-point, with the atoms relaxed from where r²SCAN left them after a search in PBEsol, and corrected for its size, with r²SCAN's changes of energy in a larger supercell of 96 atoms", "program": "Our DFT code, after the semilocal runs in VASP 6.6.1, with our own scripts for the search, the relaxations and the size correction", "known_error": "As it's run here, 20 levels of single acceptors were 0.53 eV from measured ones on average, or 122% of their mean depth, and mostly too deep. We count that as a miss. It gave no value for 4 more, which may be the harder ones. The tests of the method as it's run here weren't blind: the calculation, and our rules for which values count, were refined after results on those cases had been seen, though nothing was fitted to them. Localised holes have come out over 1 eV too deep, which for Li in MgO is over 150% of the measured depth."}, "values": {"host_band_gap_eV": 2.26, "stable_charges": null, "transition_levels": [{"charges": "+1/0", "above_valence_band_eV": null, "below_conduction_band_eV": null}, {"charges": "0/-1", "above_valence_band_eV": 0.36, "below_conduction_band_eV": 1.9}], "capture_of_a_carrier": {"charge_before": 0, "captures": "electron", "zero_phonon_line_eV": 1.9, "relaxation_energy_eV": 0.25, "mean_phonon_energy_meV": 26, "huang_rhys_factor": 9.5, "classical_barrier_to_nonradiative_capture_eV": 2.72, "emission_peak_if_radiative_eV": 1.65, "emission_width_at_300_K_eV": 0.28}}}}, "formation_energy_from_the_elements_in_mid_gap": {"about": "The guest comes from its element at 0 K, and any atom that it replaces returns to its own, so no compound limits their chemical potentials. The Fermi level is in the middle of HSE06's gap, and each method has its own lowest charge there. The elements have r²SCAN's structures and magnetic orders in each method, but for weak moments and moves worth under 0.05 eV, and any change that r²SCAN found in a larger supercell is added in each. Unless it's noted otherwise, the r²SCAN and rev-vdW-DF2 values are VASP's, shifted by our DFT code's difference from it on single points in r²SCAN. The HSE06 value comes from the same code and supercells as its levels, with no dispersion forces. The rev-vdW-DF2 value comes from single points in VASP on r²SCAN's structures and spins, at each charge within 0.5 eV of the lowest in r²SCAN. HSE06's and rev-vdW-DF2's formation energies haven't been checked against measurements.", "r²SCAN": {"program": "VASP, shifted towards our DFT code", "charge": -1, "energy_eV": -0.19}, "HSE06": {"program": "our DFT code", "charge": -1, "energy_eV": -0.08, "by_charge_with_fermi_level_at_valence_band_top_eV": {"0": 0.73, "−1": 1.0}}, "rev-vdW-DF2": {"program": "VASP, shifted towards our DFT code", "charge": -1, "energy_eV": -0.26}, "agreement": {"on_the_sign": "too near zero to tell", "spread_eV": 0.18, "spread_as_percent_of_the_mean_size": 102}}, "explaining_quantities": {"about": "These are for the first supercell, and the charges that came out stable, except those whose energy is only an estimate. Each functional relaxes from the last one's structure, and stops once it's predicted to gain under 8 meV more (16 in r²SCAN, after its first step), so distances may be a few hundredths of an Å off its own minimum, or still the last one's. One k-point can split bonds that should be equal, by as much as 6% for a soft centre in a narrow gap, and so a splitting of that size doesn't show a real distortion. A guest's move off its site may be false too. Orbitals are Kohn–Sham ones at the supercell's one k-point, which misses the band edges, and count from that functional's own valence-band top with no correction for the cell's charge, so they aren't transition levels. The nearest atoms needn't all be bonded.", "host_band_edges_on_r²SCAN's_structure_with_the_mean_potentials_aligned": {"r²SCAN": {"valence_band_top_eV": 0.0, "conduction_band_bottom_eV": 1.87}, "HSE06": {"valence_band_top_eV": -0.21, "conduction_band_bottom_eV": 1.94}}, "host_static_permittivity_in_r²SCAN_principal_values": [11.2, 11.2, 11.2], "r²SCAN": {"moments_and_shares": "within VASP's atomic spheres", "nearest_atoms_of_the_replaced_atom_Å": {"As": [2.61, 2.61, 2.61, 2.61]}, "by_charge": {"0": {"nearest_atoms_Å": {"As": [2.76, 2.77, 2.77, 2.79]}, "guest_off_its_site_Å": 0.31, "largest_move_of_a_host_atom_Å": 0.5, "percent_of_the_trapped_carrier_on_the_guest": 8}, "-1": {"nearest_atoms_Å": {"As": [2.76, 2.76, 2.76, 2.76]}, "guest_off_its_site_Å": 0.02, "largest_move_of_a_host_atom_Å": 0.16, "the_cell's_moment_μB": 0, "highest_filled_orbital": {"eV": -0.06, "percent_on_the_guest": 8}, "lowest_empty_orbital": {"eV": 2.3, "percent_on_the_guest": 2}}}}, "HSE06": {"moments_and_shares": "Hirshfeld's and Voronoi's, in our DFT code", "nearest_atoms_of_the_replaced_atom_Å": {"As": [2.6, 2.6, 2.6, 2.6]}, "by_charge": {"0": {"nearest_atoms_Å": {"As": [2.77, 2.77, 2.77, 2.83]}, "guest_off_its_site_Å": 0.3, "largest_move_of_a_host_atom_Å": 0.53, "the_cell's_moment_μB": 1, "moment_on_the_guest_μB": 0.09, "highest_filled_orbital": {"eV": -0.24, "percent_on_the_guest": 7}, "lowest_empty_orbital": {"eV": 0.5, "percent_on_the_guest": 8}}, "-1": {"nearest_atoms_Å": {"As": [2.74, 2.75, 2.75, 2.75]}, "guest_off_its_site_Å": 0.02, "largest_move_of_a_host_atom_Å": 0.16, "the_cell's_moment_μB": 0, "highest_filled_orbital": {"eV": -0.15, "percent_on_the_guest": 7}, "lowest_empty_orbital": {"eV": 2.6, "percent_on_the_guest": 2}}}}, "DD-RSH-CAM": {"moments_and_shares": "Hirshfeld's and Voronoi's, in our DFT code", "nearest_atoms_of_the_replaced_atom_Å": {"As": [2.61, 2.61, 2.61, 2.61]}, "by_charge": {"+1": {"is_settled": false, "nearest_atoms_Å": {"As": [2.79, 2.79, 2.84, 2.84]}, "guest_off_its_site_Å": 0.31, "largest_move_of_a_host_atom_Å": 0.4, "the_cell's_moment_μB": 2, "moment_on_the_guest_μB": 0.18, "highest_filled_orbital": {"eV": -0.43, "percent_on_the_guest": 7}, "lowest_empty_orbital": {"eV": 0.48, "percent_on_the_guest": 10}}, "0": {"is_settled": false, "nearest_atoms_Å": {"As": [2.77, 2.77, 2.77, 2.82]}, "guest_off_its_site_Å": 0.31, "largest_move_of_a_host_atom_Å": 0.51, "the_cell's_moment_μB": 1, "moment_on_the_guest_μB": 0.09, "highest_filled_orbital": {"eV": -0.23, "percent_on_the_guest": 7}, "lowest_empty_orbital": {"eV": 0.64, "percent_on_the_guest": 8}}, "-1": {"is_settled": false, "nearest_atoms_Å": {"As": [2.74, 2.74, 2.74, 2.74]}, "guest_off_its_site_Å": 0.02, "largest_move_of_a_host_atom_Å": 0.14, "the_cell's_moment_μB": 0, "highest_filled_orbital": {"eV": -0.14, "percent_on_the_guest": 7}, "lowest_empty_orbital": {"eV": 2.69, "percent_on_the_guest": 2}}}}}, "structure": {"host": {"relaxed_in": "r²SCAN", "relaxed_by": "our DFT code", "cell": {"a": 5.781}, "sites": [["In", "1a", 0, 0, 0], ["Al", "3c", 0, 0.5, 0.5], ["As", "4e", 0.2605, 0.2605, 0.2605]], "starting_structure": "an ordered model of a disordered alloy, made by putting other elements into a structure from the Materials Project or the Crystallography Open Database and relaxing it with the learned potential PET-OMat"}, "defect_in_r²SCAN": {"supercell_vectors_Å": [[-5.781, -5.781, 5.781], [-5.781, 5.781, 5.781], [-5.781, 0.0, -11.561]], "the_16_nearest_atoms_from_the_guest_by_charge_Å": {"0": [["As", -1.7, 1.35, -1.71], ["As", -1.7, -1.72, 1.34], ["As", 1.34, -1.72, -1.71], ["As", 1.61, 1.61, 1.61], ["Al", -0.24, 2.79, 2.78], ["Al", 2.79, -0.23, 2.79], ["Al", 2.8, 2.79, -0.23], ["Al", -3.08, -0.23, 2.69], ["Al", 2.69, -0.22, -3.08], ["Al", -3.08, 2.69, -0.22], ["Al", -0.21, 2.7, -3.08], ["Al", 2.69, -3.09, -0.23], ["Al", -0.22, -3.09, 2.7], ["Al", -3.04, -0.16, -3.06], ["Al", -3.06, -3.08, -0.16], ["Al", -0.16, -3.08, -3.07]], "-1": [["As", 1.6, 1.58, 1.59], ["As", -1.59, 1.57, -1.61], ["As", -1.58, -1.63, 1.57], ["As", 1.57, -1.62, -1.59], ["Al", 0.03, 2.89, 2.9], ["Al", -2.9, -0.07, 2.88], ["Al", -2.9, 2.88, -0.04], ["Al", 2.91, 2.89, 0.02], ["Al", 2.9, -0.06, -2.9], ["Al", -0.02, 2.88, -2.91], ["Al", 2.91, 0.01, 2.9], ["Al", -2.9, 0.01, -2.92], ["Al", 2.9, -2.94, -0.04], ["Al", -2.9, -2.94, 0.03], ["Al", -0.03, -2.94, 2.9], ["Al", 0.03, -2.94, -2.92]]}}}, "notes": {"on all the methods": ["Charges from +3 to −1 were calculated, in a supercell of 48 atoms whose images lie 10.0 Å apart. There, at one mean-value k-point, away from Γ, VASP relaxed 37 defect structures with PBEsol, and then, with r²SCAN, the best at each charge that the defect held. A relaxation stops, often at its first step in the second functional, once it is predicted to gain under 4 meV more in the first or 8 meV in the second (16 after its first step), and that gain is counted. One that runs out of steps may have up to 50 meV left. The size correction (after Kumagai and Oba) uses a static permittivity of 11.2. Of the structures in PBEsol, 20 began from random distortions, at charges of +1, 0 and −1. Where PBEsol left other forms near the best there, the lowest few were relaxed in r²SCAN too. That stage found no clearly lower state that is counted.", "Only the nearest neighbours are listed, so longer bonds may be left out.", "Every value leaves out spin–orbit coupling, which in r²SCAN narrows the host's gap by 0.10 eV (5%).", "The host was relaxed with its symmetry kept. On a coarser k-mesh that both codes took, VASP's gap with the supercell's PAW files differs from our DFT code's in HSE06 by +0.001 eV (+0.0%), and in DD-RSH-CAM by +0.015 eV (+0.7%).", "DD-RSH-CAM's share of exact exchange comes from the electronic permittivity in r²SCAN, and wasn't made self-consistent. Fitted to the screening in the random-phase approximation on r²SCAN's bands, its inverse range is 1.19 Å⁻¹.", "The search can still miss a lower structure. In 91 settled defects of a random sample, twelve further random starting structures at each charge that they held lowered the least energy at some Fermi level by over 0.1 eV in 11, in r²SCAN's first supercell. The median of those falls was 0.4 eV (17% of the gap), and the largest 1.9 eV. Counting unstable charges too, 27 of 424 states fell by over 0.1 eV. This record's values include no such further random structures.", "To scale any error here, 0.1 eV is 4.6% of this crystal's gap in HSE06. The tests and other runs of ours that the methods' notes cite mostly used earlier builds of the programs."], "on r²SCAN": ["Aligned by the mean electrostatic potential, HSE06's valence-band top lies 0.21 eV below r²SCAN's, and its conduction-band bottom 0.07 eV above r²SCAN's, whose gap is 1.87 eV with the supercell's settings. Unless it is said below, a deep level stays put while those edges move, so its depth changes by that edge's shift.", "With r²SCAN, VASP also relaxed the states that are stable or nearly so in a larger supercell, of 96 atoms whose images lie 14.2 Å apart, and corrected them likewise. That changed their energies by 0.00 eV at 0 with the hole trapped and +0.02 eV at −1. One more state was run in that cell, but at a charge of 0 in a form that isn't r²SCAN's stable one, a carrier that was held in the first cell didn't stay localised there by our test, which can be too strict, so its energy is less sure. The results include those changes, while the structures and the relaxation that follows a capture are the first cell's. Any other charge takes the change of the nearest one that was repeated without a trapped carrier. Counting from the valence-band top, the first cell alone gave (0/−1) at 0.41 eV.", "At the level (0/−1) the hole is localised on a single As (one with 3 Al and 1 Ca neighbours), though it is at the point of spreading. Its energy is taken from the orbital that it empties, in the distorted cell with that orbital filled, since r²SCAN would spread it out, and moves with the valence-band top from r²SCAN to HSE06. It isn't known whether the defect can turn positive, since no starting structure put a second hole into the first one's distortion.", "At a charge of −1, it has 4 As at 2.76 Å, where In had 4 As at 2.61 Å. At a charge of 0 the defect has the localised hole. 48% of its orbital is on one As, with 8% on one Ca nearby. The As's 3 bonds to Al, of 2.43 Å, lengthen by 0.06 Å, and its bond to Ca, of 2.76 Å, lengthens by 0.04 Å. The As moves 0.24 Å relative to those neighbours.", "These energies put the crystal 11 meV per atom above its competing phases of other formulas, which is within the functional's error, so it is taken as level with them, which narrows the chemical potentials' range or fixes them.", "The following capture's numbers are only for information, and aren't settled, since the carrier is loosely trapped, and in an earlier test in GaN such a one's emission came out 0.8 eV too low, or 23% of its gap. At a charge of 0 the defect can capture an electron from the conduction-band bottom, which frees 1.72 eV. The atoms then move, by 4.0 amu^½ Å in mass-weighted distance, and give 0.26 eV to phonons, so the emission peaks at 1.47 eV. Of that relaxation, 0.03 eV is the correction for the cell's size, mostly for the ions' polarisation beyond it. The motion and its forces are only those within the cell. By the forces that set off that motion, the phonons' mean energy is 27 meV, and so the Huang–Rhys factor is 9.5. That makes the band 0.20 eV wide at half its height in the cold, and 0.28 eV at 300 K. The two states' parabolas cross 2.1 eV up, which is the classical barrier to capture without light. Any error in HSE06's gap passes into these energies.", "With the Fermi level at the valence-band top, the formation energy is 4.25 eV at a charge of +3 and 3.42 eV at +2. By these runs those charges are never stable, and in a larger cell the defect may not keep them.", "At a charge of +1, where it isn't stable, the last carriers may be the band's own, which only so small a cell holds near the defect. In GaN, two holes that spread as far over their neighbours as this one still came out about 0.2 eV too deep, or 6% of its gap, in the larger supercell.", "The chemical potentials rest on energies at 0 K in r²SCAN, by our DFT code, of the elements, the host and any competing phases, each relaxed within its symmetry and searched for lower magnetic states in small cells. Those phases were picked from lists of known and predicted crystals by earlier calculations and learned potentials' estimates, so one may have been missed. Unmeasured cells that seem to be only the host with a little of the guest weren't counted."], "on HSE06": ["Our DFT code then relaxed the perfect cell and seven of the defect's structures in HSE06, on the same lattice. The perfect cell's atoms moved by up to 0.01 Å, which gained 0.00 eV, and the defect's structures were given the same moves beforehand. The valence-band top and the gap of 2.15 eV are HSE06's by our DFT code for the crystal's own cell, whose atoms were relaxed likewise, but on a k-mesh and with its symmetry kept. That hardly changed the gap.", "At each structure's end our DFT code searched for a lower electronic state, with the net spin free. The atoms were held in that search, so it can miss a state that is lower only once they have moved. At a charge of +3 it found a state 0.11 eV lower, with a net moment of 0.0 μB, which isn't counted, since a carrier is in a band or a wide orbital there, which gains too much by exchange with itself in so small a cell.", "With r²SCAN, VASP also relaxed the states that are stable or nearly so in a larger supercell, of 96 atoms whose images lie 14.2 Å apart, and corrected them likewise. That changed their energies by 0.00 eV at 0 and +0.02 eV at −1. One more state was run in that cell, but at a charge of 0 in a form that isn't r²SCAN's stable one, a carrier that was held in the first cell didn't stay localised there by our test, which can be too strict, so its energy is less sure. HSE06 wasn't run in that cell, and its energies at those charges are given the same changes. Any other charge takes the change of the nearest one that was repeated without a trapped carrier. Where its own hole is spread and not trapped, that state takes the change of the one without it.", "No positive state was found to be stable in the gap (but no starting structure put a second hole into the first one's distortion).", "Counting from the valence-band top, the study from r²SCAN's energies, in the same gap, has (0/−1) at 0.43 eV. That study's energy at a charge of 0 isn't plain r²SCAN's, whose self-interaction tends to spread a carrier. The trapped hole's energy is taken from its orbital, as calculated in the same structure without that carrier.", "At a charge of −1, it has 4 As at 2.75 Å, where In had 4 As at 2.60 Å. At a charge of 0, with one unpaired electron and 46% of the atoms' spin on one As, it has 4 As at 2.77 to 2.83 Å, where In had 4 As at 2.60 Å, and lies 0.3 Å off the site.", "The defect's own relaxation in HSE06 gained 0.03 eV at +3, 0.04 eV at +2, 0.01 eV at +1, 0.01 eV at 0 and 0.01 eV at −1. With self-interaction taken out, the study in r²SCAN traps a hole 0.43 eV from the valence-band top, at a charge of 0. Methods can differ by half an eV or more on such a carrier, even on one structure.", "By the forces that set off that motion, the phonons' mean energy is 26 meV, and so the Huang–Rhys factor is 10. That makes the band 0.20 eV wide at half its height in the cold, and 0.29 eV at 300 K. The two states' parabolas cross 2.5 eV up, which is the classical barrier to capture without light. Any error in HSE06's gap passes into these energies. Stiff modes rule the phonons' mean energy, so the Huang–Rhys factor is a lower bound. This hybrid's light, as it's calculated here, wasn't checked against measurement. In r²SCAN a carrier at a charge of 0 didn't stay localised in the larger supercell. The hybrid wasn't run there, so the first cell's small size may be what holds its own, and this capture's numbers are less sure.", "The search can miss holes that are trapped on separate anions, and the hybrid was given a further start for them only where its notes say so, on one choice of atoms. So a state with several holes may lie lower than any here, by some tenths of an eV or more, which would move or add levels on the valence band's side."], "on DD-RSH-CAM": ["Our DFT code then relaxed the perfect cell and seven of the defect's structures in DD-RSH-CAM, on the same lattice. The perfect cell's atoms hardly moved. The valence-band top and the gap of 2.26 eV are DD-RSH-CAM's by our DFT code for the crystal's own cell, whose atoms were relaxed likewise, but on a k-mesh and with its symmetry kept. That hardly changed the gap. DD-RSH-CAM's share of exact exchange falls from 100% at short range to 11% at long range, which is the inverse of the crystal's electronic permittivity, and is half way between at 0.4 Å.", "A carrier is widely spread in the hybrid. In so small a cell such a hole's exchange with itself and the size correction tend to make its level too deep, and it may really be shallow. The levels beside a charge of +1 aren't settled.", "At each structure's end our DFT code searched for a lower electronic state, with the net spin free. The atoms were held in that search, so it can miss a state that is lower only once they have moved. At a charge of +3 it found a state 0.09 eV lower, with a net moment of 0.0 μB, which isn't counted, since a carrier is in a band or a wide orbital there, which gains too much by exchange with itself in so small a cell.", "With r²SCAN, VASP also relaxed the states that are stable or nearly so in a larger supercell, of 96 atoms whose images lie 14.2 Å apart, and corrected them likewise. That changed their energies by 0.00 eV at 0 and +0.02 eV at −1. One more state was run in that cell, but at a charge of 0 in a form that isn't r²SCAN's stable one, a carrier that was held in the first cell didn't stay localised there by our test, which can be too strict, so its energy is less sure. DD-RSH-CAM wasn't run in that cell, and its energies at those charges are given the same changes. Any other charge takes the change of the nearest one that was repeated without a trapped carrier. Where its own hole is spread and not trapped, that state takes the change of the one without it.", "As the Fermi level rises through the gap, the defect's charge seems to go from +1 to 0, then −1. (+1/0) isn't settled, and came out 0.01 eV above the valence-band top and 2.25 eV below the conduction-band bottom. (0/−1) lies 0.36 eV above the valence-band top and 1.90 eV below the conduction-band bottom.", "Counting from the valence-band top, the study from r²SCAN's energies, in HSE06's gap of 2.2 eV, has (0/−1) at 0.43 eV. That puts (0/−1) 1.72 eV below HSE06's conduction-band bottom. That study's energy at a charge of 0 isn't plain r²SCAN's, whose self-interaction tends to spread a carrier. The trapped hole's energy is taken from its orbital, as calculated in the same structure without that carrier.", "At a charge of −1, it has 4 As at 2.74 Å, where In had 4 As at 2.61 Å. At a charge of 0, with one unpaired electron and 45% of the atoms' spin on one As, it has 4 As at 2.77 to 2.82 Å, where In had 4 As at 2.61 Å, and lies 0.3 Å off the site. At a charge of +1, with two unpaired electrons and 46% of the atoms' spin on two As, it has 4 As at 2.79 to 2.84 Å, where In had 4 As at 2.61 Å, and lies 0.3 Å off the site.", "The defect's own relaxation in DD-RSH-CAM gained 0.02 eV at +3, 0.03 eV at +2, 0.01 eV at +1, 0.00 eV at 0 and 0.00 eV at −1. At a charge of +1 a carrier has a wide orbital, which in so small a cell gains up to 0.20 eV too much by exchange with itself, so it may be bound that much less. With self-interaction taken out, the study in r²SCAN traps a hole 0.43 eV from the valence-band top, at a charge of 0. Methods can differ by half an eV or more on such a carrier, even on one structure.", "At a charge of 0 the defect can capture an electron from the conduction-band bottom, which frees 1.90 eV. The atoms then move, by 4.1 amu^½ Å in mass-weighted distance, and give 0.25 eV to phonons, so the emission peaks at 1.65 eV. By the forces that set off that motion, the phonons' mean energy is 26 meV, and so the Huang–Rhys factor is 9.5. That makes the band 0.19 eV wide at half its height in the cold, and 0.28 eV at 300 K. The two states' parabolas cross 2.7 eV up, which is the classical barrier to capture without light. Any error in DD-RSH-CAM's gap passes into these energies. Stiff modes rule the phonons' mean energy, so the Huang–Rhys factor is a lower bound. This hybrid's light, as it's calculated here, wasn't checked against measurement. In r²SCAN a carrier at a charge of 0 didn't stay localised in the larger supercell. The hybrid wasn't run there, so the first cell's small size may be what holds its own, and this capture's numbers are less sure.", "No starting structure put a second hole into the first one's distortion, so a state with two may lie lower than any here, which would deepen its level or add one.", "The search can miss holes that are trapped on separate anions, and the hybrid was given a further start for them only where its notes say so, on one choice of atoms. So a state with several holes may lie lower than any here, by some tenths of an eV or more, which would move or add levels on the valence band's side."]}, "run_times": ["HSE06 single point, with a search for lower states, in our DFT code, 2 runs (48 atoms): 124 to 125 s each on 8 vCPUs (AMD EPYC, Intel Xeon).", "HSE06 relaxation, with a search for lower states, in our DFT code, 8 runs (48 atoms): 80 to 987 s each on 8 vCPUs (AMD EPYC, Intel Xeon).", "HSE06 band edges of the host in our DFT code, 2 runs (8 atoms): 7 to 12 s each on 16 vCPUs (AMD EPYC).", "HSE06 relaxation of the host's own cell in our DFT code (8 atoms): 13 s on 8 vCPUs (AMD EPYC).", "DD-RSH-CAM single point, with a search for lower states, in our DFT code, 2 runs (48 atoms): 53 to 121 s each on 8 vCPUs (AMD EPYC, Intel Xeon).", "DD-RSH-CAM relaxation, with a search for lower states, in our DFT code, 8 runs (48 atoms): 56 to 1,324 s each on 8 vCPUs (AMD EPYC, Intel Xeon).", "DD-RSH-CAM band edges of the host in our DFT code, 2 runs (8 atoms): 8 to 15 s each on 16 vCPUs (AMD EPYC).", "DD-RSH-CAM relaxation of the host's own cell in our DFT code (8 atoms): 19 s on 8 vCPUs (AMD EPYC).", "HSE06 single point of a reference in our DFT code, 2 runs (1 atoms): 12 to 15 s each on 8 vCPUs (AMD EPYC).", "r²SCAN single point, with a search for lower states, in our DFT code, 3 runs (48 atoms): 37 to 45 s each on 8 vCPUs (AMD EPYC, Intel Xeon).", "r²SCAN single point of a reference in our DFT code, 2 runs (1 atoms): 3 to 5 s each on 8 vCPUs (AMD EPYC, Intel Xeon)."]}